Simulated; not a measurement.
{"formula": "YScNiRh", "space_group": "F-43m", "property": "Bader charges", "method": {"name": "r²SCAN, with Bader's analysis of the density", "program": "our DFT code", "known_error": "In our tests on over 100 crystals, our DFT code's and VASP's mean charges of an element differed by 0.01 e in the median, and by about 0.3 e at most, in perchlorates, where our DFT code's match a calculation with all the electrons."}, "notes": ["A Bader charge is not an oxidation state: in a salt it's usually smaller, and in an alloy it also counts how the atoms share the space.", "Our own script averages the atoms' charges, and gives any maximum of the density on a bond between two like atoms of a non-metal or metalloid to those atoms.", "Electrons between the atoms, as in an electride, count as an atom's unless the density has a maximum there."], "values": {"mean_charges_e": {"Y": 1.56, "Sc": 1.52, "Ni": -1.21, "Rh": -1.87}, "mean_basin_volumes_Å3": {"Y": 14.3, "Sc": 11.2, "Ni": 20.2, "Rh": 25.9}}, "structure": {"cell": {"a": 6.591}, "sites": [["Y", "4a", 0, 0, 0], ["Sc", "4b", 0.5, 0.5, 0.5], ["Ni", "4c", 0.25, 0.25, 0.25], ["Rh", "4d", 0.75, 0.75, 0.75]], "relaxed_in": "r²SCAN", "starting_structure": "a calculated one from the Alexandria database"}, "ground_state": {"method": "r²SCAN", "program": "our DFT code", "energy_above_hull_meV_per_atom": 93, "magnetic_order": "none"}, "run_times": {"this_property": ["Our DFT code, r²SCAN single point with Bader charges (4 atoms, 14×14×14 k-mesh): 13 s on 4 vCPUs (AMD EPYC)."]}}